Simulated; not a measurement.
{"formula": "PbO2", "space_group": "Pnma", "property": "optical response and colour of a metal", "method": {"name": "r²SCAN", "program": "dft", "known_error": "In our tests on 21 metals, its reflectance near 633 nm missed the measured one by 4 percentage points in the median, but by 19 to 28 in copper, TiN and AuAl₂, and in an earlier test by 38 in VN."}, "notes": ["The spectrum is that of independent particles, without local fields or spin–orbit coupling. The free electrons' damping isn't calculated, but taken as 0.1 eV. The transitions between bands are smeared by 0.1 eV, and their lifetimes, which would smooth peaks and dips, are left out.", "A reflectance is a flat surface's at normal incidence, and the colour is that of its mirror reflection in daylight. They and ε are means over polarisations. The film is free-standing and has that mean ε, and the sunlight is AM1.5G. The sphere is far smaller than the wavelength, and a value for a range is a mean over photon energy."], "caution": "Some of these results are doubtful; see the notes after them.", "values": {"unscreened_plasma_energy_of_free_electrons_eV": null, "polarisation_of_plasmon_and_onset": "none, as they are those of the mean ε", "lowest_plasmon_eV": null, "interband_onset_eV": 0.48, "reflectance_percent": {"450 nm": 23, "550 nm": 22, "633 nm": 22, "650 nm": 23}, "permittivity_at_633_nm": {"ε1": 6.7, "ε2": 3.1}, "interband_ε2": {"0.5 eV": 1.0, "0.75 eV": 1.8, "1 eV": 2.4, "1.25 eV": 2.8, "1.5 eV": 3.0, "2 eV": 3.1, "3 eV": 4.1, "5 eV": 3.0}, "colour_CIELAB": {"L*": 54, "a*": 0, "b*": -1, "C*": 1}, "sunlight_absorbed_by_an_opaque_piece_percent": 77, "daylight_through_a_10_nm_film_percent": 67, "width_of_hyperbolic_range_eV": 0.0, "absorption_of_a_small_sphere_in_water_um2_per_um3": {"400 to 700 nm": 8.4, "700 to 1350 nm": 3.2}, "mean_interband_ε2_from_800_to_2500_nm": 2.3}, "structure": {"cell": {"a": 8.086, "b": 3.512, "c": 5.634}, "sites": [["Pb", "4c", 0.1643, 0.25, 0.1499], ["O", "4c", 0.3642, 0.25, 0.8816], ["O", "4c", 0.3899, 0.25, 0.3956]], "relaxed_in": "r²SCAN", "starting_structure": "a calculated one from the Materials Project"}, "ground_state": {"method": "r²SCAN", "program": "dft", "energy_above_hull_meV_per_atom": 65, "magnetic_order": "none"}, "notes_on_the_results": {"notes": ["In this method it is a semimetal, whose few free carriers depend on how the Fermi level is smeared. Their plasma energy comes out about 0.4 eV (0.4 along a, 0.3 along b and 0.4 along c), which is too rough to count as a value, and the plasmon gets none either.", "Up to 8 eV, the mean ε₂ of the transitions between bands has local peaks of 4.4 at 3.8 eV, 4.8 at 6.5 eV and 6.4 at 7.8 eV. It first reaches 1 at 0.48 eV.", "At 633 nm, depending on the polarisation, it reflects 21% along a, 24% along b and 22% along c, a contrast of 3 points.", "The absorption of a small sphere of it in water has no strong, clear peak between 0.5 and 5 eV, but rises to 25 μm² per μm³ by 5 eV. The sphere's plasmon needs ε₁ near −3.5 and a small ε₂.", "The remaining notes are on the crystal's structure and ground state.", "The crystal lies 65 meV per atom above another structure of this formula, a measured one (COD 9014175) in space group P4_2/mnm.", "The ground state's bands, in r²SCAN, touch or overlap only slightly, and that functional can close a real gap."]}, "run_times": {"this_property": ["r²SCAN single point with independent-particle optics (12 atoms, 360 k-points, 51 empty bands): 29 min on 4 vCPUs (AMD EPYC)."]}}